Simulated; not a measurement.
{"formula": "V3Cr3Si2", "space_group": "Pmm2", "property": "relaxed structure and formation energy", "method": {"name": "r²SCAN", "program": "dft", "known_error": "On magnetic metals in our tests, it missed measured formation enthalpies by 0.08 eV per atom and volumes by 2% on average. Its competing phases and elements may have used any of our builds. Put on one zero, their energies agreed within 0.13 meV per atom in nine of ten, but about one magnetic run in fifty ended in another state."}, "notes": ["A learned potential took the relaxation's first steps, and DFT finished it. No distortion of lower symmetry was looked for, except any that an order of spins or orbitals brings, so the crystal may be unstable against one.", "The hull is built from a list of measured and predicted phases of these elements, in the same method. Most of those were relaxed by a learned potential and then loosely by DFT, which in a few left the potential's cell as it was.", "In our tests the cohesive energies of 22 transition metals missed by 0.4 eV per atom on average, and a compound carries its elements' errors in proportion.", "The states at the Fermi level are averaged over about 0.1 eV.", "A label such as V1 counts that element's sites, in the structure's order.", "The formation energy is relative to bcc V, antiferromagnetic bcc Cr and diamond Si.", "r²SCAN puts the magnetic metals Cr, Fe and Co too low in energy beside many of their compounds, so one that has been made can seem unstable, most of all where that element is among its competing phases. In our tests, the formation energies of CoSb, Co₂P, Zr₂Co, HfCo₂, FeGe, FeSi and Cr₃Si lay about 0.1 to 0.2 eV per atom above measured ones, but those of Pt's alloys with Cr or Fe (CrPt₃, FePt, FePt₃ and Fe₃Pt) lay about as far below."], "caution": "Some of these results are doubtful; see the notes after them.", "values": {"formation_energy_eV_per_atom": -0.388, "energy_above_hull_meV_per_atom": 10, "cohesive_energy_eV_per_atom": 4.61, "band_gap_eV": 0.0, "states_at_fermi_level_per_eV_per_atom": 0.41, "unenhanced_sommerfeld_coefficient_mJ_per_K2_per_mol_of_atoms": 0.97, "density_g_per_cm3": 6.31, "volume_Å3_per_atom": 12.0, "magnetic_order": "antiferromagnetic", "kind_of_order_is_decided_in_this_method": true, "net_moment_μB_per_formula_unit": 0.0, "dimensions_of_bonding": 3, "is_polar": true, "nearest_neighbours_Å": {"V–Cr": 2.28, "V–V": 2.28, "Cr–Cr": 2.29, "Cr–Si": 2.55, "V–Si": 2.55}, "neighbours": {"V1": "6 Cr (1 at 2.28, 1 at 2.30 and 4 at 2.79 Å), 4 Si at 2.56 Å and 4 V at 2.81 Å", "V2": "4 V (2 at 2.28 and 2 at 2.81 Å), 4 Si (1 at 2.55 and 3 at 2.56 Å) and 6 Cr (2 at 2.80 and 4 at 2.81 Å)", "Cr1": "6 V (1 at 2.28, 1 at 2.30 and 4 at 2.81 Å), 4 Si (2 at 2.55 and 2 at 2.57 Å) and 4 Cr at 2.80 Å", "Cr2": "4 Cr (1 at 2.29, 1 at 2.30 and 2 at 2.80 Å), 4 Si (1 at 2.55, 2 at 2.56 and 1 at 2.57 Å) and 6 V (2 at 2.79, 2 at 2.80 and 2 at 2.81 Å)", "Si1": "6 V (2 at 2.55 and 4 at 2.56 Å) and 6 Cr (4 at 2.56 and 2 at 2.57 Å) [icosahedron]", "Si2": "6 Cr (4 at 2.55 and 2 at 2.57 Å) and 6 V at 2.56 Å [icosahedron]"}, "shortest_distances_of_other_pairs_Å": {"Si–Si": 3.96}, "lowest_mixture_of_other_formulas": [{"formula": "V5Si3", "space_group": "I4/mcm", "share_of_atoms": 0.5, "formation_energy_eV_per_atom": -0.622, "structure_is_from": "the Materials Project"}, {"formula": "VCr2Si", "space_group": "Fm-3m", "share_of_atoms": 0.25, "formation_energy_eV_per_atom": -0.346, "structure_is_by_analogy": true}, {"formula": "Cr", "share_of_atoms": 0.25}], "energy_above_that_mixture_meV_per_atom": 10}, "structure": {"cell": {"a": 4.565, "b": 4.591, "c": 4.58}, "sites": [["V", "1a", 0, 0, 0], ["V", "2f", 0.2502, 0.5, 0.2528], ["Cr", "1a", 0, 0, 0.5019], ["Cr", "2h", 0.5, 0.2493, 0.7526], ["Si", "1b", 0, 0.5, 0.7519], ["Si", "1c", 0.5, 0, 0.2539]], "relaxed_in": "r²SCAN", "before_relaxation": {"source": "a calculated one from the Open Quantum Materials Database", "space_group": "Pmm2", "cell": {"a": 4.566, "b": 4.602, "c": 4.582}, "sites": [["V", "1a", 0, 0, 0], ["V", "2f", 0.2506, 0.5, 0.252], ["Cr", "1a", 0, 0, 0.5017], ["Cr", "2h", 0.5, 0.2495, 0.7516], ["Si", "1b", 0, 0.5, 0.7511], ["Si", "1c", 0.5, 0, 0.2526]]}}, "notes_on_the_results": {"notes": ["Another structure of this formula, one from the Materials Project in space group R32, lies 5 meV per atom below the crystal. That structure has a formation energy of −0.393 eV per atom and 11.9 Å³ per atom, and is listed with 8 atoms in its primitive cell. On its own mesh of k-points, that structure's gap is zero in r²SCAN.", "DFT often gives a metal weak moments that the real one lacks, so this one's may not be real."]}, "run_times": {"relaxation_and_ground_state": ["The learned potential PET-OMat, first guess at the structure, which DFT may not use (8 atoms): 7 s on 4 vCPUs (Intel Xeon).", "r²SCAN single point, 19 runs: from 11 s (8 atoms, 384 k-points, light settings) to 60 s (16 atoms, 160 k-points, spin-polarised, light settings) on 4 vCPUs (AMD EPYC), summing to 10 min.", "r²SCAN single point, 6 runs (16 atoms, spin-polarised): from 16 s (192 k-points, light settings) to 48 s (144 k-points, light settings) on 16 vCPUs (AMD EPYC), summing to 2.9 min.", "r²SCAN relaxation, 7 runs: from 12 s (8 atoms, 392 k-points, 6 steps) to 1.9 min (16 atoms, 6×6×6 k-mesh, spin-polarised, 7 steps) on 16 vCPUs (AMD EPYC), summing to 5.0 min.", "r²SCAN single point, 2 runs (8 atoms, 288 k-points, spin-polarised, light settings): 3.5 to 3.8 min each on 4 vCPUs (AMD EPYC).", "r²SCAN single point with band energies (16 atoms, 448 k-points, bands at 185 k-points, spin-polarised): 82 s on 16 vCPUs (AMD EPYC).", "Together these used 3.6 vCPU-hours."]}}